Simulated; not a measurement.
{"formula": "V2O5", "space_group": "Pmmn", "property": "quasiparticle band gap", "method": {"name": "G₀W₀ from r²SCAN with the DFT code's correction for the incomplete basis, without phonons or spin–orbit coupling", "program": "The DFT code, with the basis correction from", "known_error": "In our tests on 28 compounds of Ti, V or Cr, G₀W₀ from r²SCAN with the basis correction and the self-energy's diagonal alone missed 9 measured band gaps by 0.3 eV on average (by 6% in the median) and by 0.9 at worst, and was too wide in 7 and too narrow in 2. It lay from 0.27 eV below to 2.61 eV above the 19 measured optical gaps, which excitons can lower, and differed from them by 32% in the median. Spin–orbit coupling was included in 24 of those tests."}, "notes": ["Excitons absorb light below this gap: by some tens of meV in a covalent semiconductor, by up to several tenths of an eV in an oxide, and by 1 to 4 eV where molecular ions or separate groups, such as NO₂⁻ or VO₄³⁻, hold them.", "Coordinates of k are in the reciprocal axes of the conventional cell."], "values": {"band_gap_eV": 3.1, "gap_type": "indirect", "valence_top_at": "zone-boundary point k = (0.5, 0, 0.5)", "conduction_bottom_at": "Γ", "least_direct_gap_eV": 3.45, "least_direct_gap_at": "zone-boundary point k = (0, 0, 0.5)", "numerical_error_eV": 0.25, "quasiparticle_weight_at_valence_top": 0.71, "quasiparticle_weight_at_conduction_bottom": 0.71, "gap_between_the_same_states_in_r²SCAN_eV": 2.06, "gap_between_the_same_states_with_bare_exchange_eV": 14.5}, "measured": ["Measured: band gap 2.23 eV.", "Measured: optical gap 2.47 eV (orthorhombic alpha-V2O5, powder, UV-Vis absorption).", "Measured: optical gap 2.11 eV (orthorhombic Pmmn, powder, 300 K, UV-vis diffuse reflectance).", "Measured: smallest direct gap 2.3 eV (powder, diffuse reflectance)."], "structure": {"origin_choice": 2, "cell": {"a": 3.535, "b": 11.563, "c": 4.222}, "sites": [["V", "4e", 0.25, 0.1018, 0.1119], ["O", "2a", 0.25, 0.25, 0.0065], ["O", "4e", 0.25, 0.1032, 0.4853], ["O", "4e", 0.25, 0.5687, 0.9962]], "relaxed_in": "r²SCAN+rVV10", "starting_structure": "a measured one from the Crystallography Open Database"}, "ground_state": {"method": "r²SCAN+rVV10", "program": "dft", "energy_above_hull_meV_per_atom": null, "band_gap_eV": 2.05, "magnetic_order": "none"}, "notes_on_the_results": {"notes": ["G₀W₀ starts from r²SCAN without rVV10, whose gap on this structure is 2.05 eV.", "On 36 k-points, with the screening and the empty bands cut off at 100 eV, G₀W₀'s gap is an unconverged 3.37 eV between the final edge states. Extrapolating the mesh, from 16 and 36 points, changes that by −0.02 eV. The DFT code's own correction for the incomplete basis, taken from two further runs on that finer mesh, one without it and one with it and with the program's own choice of bands and screening cutoff, changes it by −0.24 eV. The numerical error is about ±0.25 eV, mostly from the basis. The basis's share of that error isn't measured for this crystal, but is taken as 40% of the correction, and at least 0.25 eV.", "The compact d levels of V converge very slowly with the basis in GW, so where they form a band edge, the gap rests on the DFT code's correction for that basis, and may be off by a few tenths of an eV. Its accuracy isn't established for V, where the error may be larger.", "As is usual, this G₀W₀ takes only the self-energy's diagonal, and linearises the quasiparticle equation. The weights Z are from the runs without the basis correction.", "The DFT code gives the quasiparticle levels and their correction for the basis, and our own scripts extrapolate them in k-points and interpolate them onto a denser mesh of k-points.", "The remaining notes are on the crystal's structure and ground state.", "The crystal's relaxation began in space group Pmn2_1 with 14 atoms in the primitive cell, and ended within 0.03 Å of the higher symmetry of space group Pmmn."]}, "run_times": {"this_property": ["G₀W₀@r²SCAN quasiparticle energies with their ground state, 2 runs (14 atoms, 448 bands, 100 eV screening cutoff): 2.5 min (16 k-points) and 13 min (36 k-points) on 4 vCPUs (AMD EPYC).", "r²SCAN+rVV10 single point with band energies (14 atoms, 48 k-points, bands at 16 k-points): 22 s on 4 vCPUs (Intel Xeon).", "G₀W₀@r²SCAN quasiparticle energies without the basis correction, with their ground state (14 atoms, 36 k-points, 448 bands, 100 eV screening cutoff): 73 s on 4 vCPUs (AMD EPYC).", "G₀W₀@r²SCAN quasiparticle energies with the basis correction, with their ground state (14 atoms, 36 k-points, 327 bands, 101 eV screening cutoff): 77 s on 4 vCPUs (AMD EPYC).", "Together these used 74 vCPU-minutes."]}}